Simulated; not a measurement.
{"formula": "Ag3PSe4", "space_group": "I-42m", "property": "band gap", "method": {"name": "HSE06, without phonons or spin–orbit coupling, but for the values that name the coupling", "program": "dft", "known_error": "In our tests on 80 compounds of Cu or Ag, HSE06 missed the measured gap by 0.35 eV on average, and was usually too narrow."}, "notes": ["HSE06's band edges were sought on its k-mesh, at points where the ground state's bands lie at or near their edges, and where its own levels pointed to a narrower gap. So a place that symmetry doesn't fix is usually taken from those bands, and is only rough.", "Coordinates of k are in the reciprocal axes of the conventional cell."], "structure": {"cell": {"a": 5.931, "c": 11.221}, "sites": [["Ag", "2a", 0, 0, 0], ["Ag", "4d", 0, 0.5, 0.25], ["P", "2b", 0, 0, 0.5], ["Se", "8i", 0.2183, 0.2183, 0.386]], "relaxed_in": "r²SCAN+rVV10", "starting_structure": "a calculated one from the Open Quantum Materials Database"}, "values": {"band_gap_eV": 1.28, "gap_type": "indirect", "valence_top_at": "near k = (0.58, 0, 0)", "conduction_bottom_at": "Γ", "least_direct_gap_eV": 1.38, "least_direct_gap_at": "Γ", "band_gap_with_spin_orbit_eV": 1.27}, "ground_state": {"method": "r²SCAN+rVV10", "program": "dft", "energy_above_hull_meV_per_atom": 41, "band_gap_eV": 0.62, "magnetic_order": "none"}, "notes_on_the_results": {"notes": ["The gap with spin–orbit coupling is HSE06's, less the 0.01 eV that the coupling takes from the gap in r²SCAN on this structure.", "The remaining notes are on the crystal's structure and ground state.", "Another structure of this formula, one from the Materials Project in space group Pmn2_1, lies 26 meV per atom below the crystal."]}, "run_times": {"this_property": ["HSE06 single point with band energies (8 atoms, 75 k-points, bands at 4 k-points): 39 s on 16 vCPUs (AMD EPYC).", "r²SCAN single point, 2 runs (8 atoms): 9 s (75 k-points) and 16 s (200 k-points) on 4 vCPUs (AMD EPYC).", "r²SCAN single point with band energies, 2 runs (8 atoms, 147 k-points): 16 s (bands at 20 k-points) and 27 s (bands at 70 k-points) on 4 vCPUs (AMD EPYC).", "r²SCAN+SOC single point with band energies (8 atoms, 75 k-points, with a search for the band edges over many further k-points): 22 s on 16 vCPUs (AMD EPYC).", "Together these used 21 vCPU-minutes.", "Of these, the runs added for a study of the band edges with spin–orbit coupling (methods run: r²SCAN, r²SCAN+SOC) used 10 vCPU-minutes.", "A calculation may also rest on runs that weren't added for it."]}}